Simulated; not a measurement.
{"formula": "YI3", "space_group": "R-3", "property": "lattice thermal conductivity", "of": {"temperature_K": 600}, "method": {"name": "the phonons' Boltzmann equation with three-phonon, four-phonon and isotope scattering, and wave-like tunnelling between branches, on forces from r²SCAN+rVV10", "program": "The DFT code, phono3py 4.13 and FourPhonon 1.3, with our own scripts for the force constants", "known_error": "Our test against measurement left out runs that failed such a check."}, "notes": ["Wavevectors q are in the reciprocal axes of the conventional cell.", "The values leave out spin–orbit coupling.", "The remaining notes are on the crystal's structure and ground state.", "The gap of a halide in r²SCAN+rVV10 is typically 25 to 35% too narrow, by our tests.", "With spin–orbit coupling a gap in r²SCAN+rVV10 is usually too narrow, so it needn't be nearer the real one than the gap without."], "caution": "Some of these results are doubtful; see the notes after them.", "structure": {"cell": {"a": 7.493, "c": 20.812}, "sites": [["Y", "6c", 0, 0, 0.1663], ["I", "18f", 0.0009, 0.3423, 0.4158]], "relaxed_in": "r²SCAN+rVV10", "starting_structure": "a measured one from the Crystallography Open Database"}, "values": {"conductivity_W_per_m_K": null}, "ground_state": {"method": "r²SCAN+rVV10", "program": "dft", "energy_above_hull_meV_per_atom": 0, "magnetic_order": "none"}, "notes_on_the_results": {"notes": ["The conductivity isn't settled, since much of the heat would pass by tunnelling between modes, which this method overestimates in a crystal of weakly bound layers, chains or molecules.", "The solution itself came to 0.39 W/(m K), as a mean over directions. That and the figures below may be far off, and count as no values. The force constants were fitted to the forces in 170 randomly displaced supercells, with Born charges found by perturbation theory with r²SCAN.", "By direction, the solution came to 0.48 W/(m K) in the plane of a and b, and 0.22 along c. The lowest isn't settled, since much of it is tunnelling between modes, which this method overestimates across weakly bound layers or chains.", "The heat capacity is 0.98 MJ/(m³ K). In displacements as large as classical thermal motion's, the cubic forces are 30% of the harmonic ones. The strongest bonds set that figure, which says little of a loosely held atom. Over all the modes, most of which carry little heat, the phonons' widths are on average 6.1% of their frequencies, and would be 3.8% without four-phonon scattering. Four-phonon collisions make 28% of the scattering of those that carry the heat.", "Half of the heat is carried by phonons below 23 cm⁻¹, and nine tenths below 60, in a spectrum that reaches 209 and whose widest gap runs from 117 to 134. Half is carried by free paths of over 6.8 nm, in modes that hold 2.1% of the heat capacity. Half is carried by phonons that are faster than 1.1 km/s, and half by those that live longer than 5.1 ps. These medians follow whichever modes still carry the heat, so more scattering can raise them.", "By frequency, in steps of 20 cm⁻¹ from zero, the shares of the heat are 40, 38, 12, 2, 0, 0, 0, 1 and 3%, with 3% above 180. By branch, counted from the lowest at each wavevector, the first 6 carry 23, 27, 27, 1, 3 and 1%, and the other 18 together 18%.", "These are the 8 modes with the largest shares of the heat on this mesh of 1,089 wavevectors, each with its number of equivalent wavevectors, its frequency, speed and lifetime, and their joint share: branch 3 at q = (1/11, 0, 0), ×6, 11 cm⁻¹, 2.4 km/s, 24 ps, 5.1%; branch 2 at q = (1/11, 0, 0), ×6, 7 cm⁻¹, 1.4 km/s, 33 ps, 2.4%; branch 1 at q = (1/11, 0, 0), ×6, 5 cm⁻¹, 1.1 km/s, 43 ps, 1.9%; branch 3 at q = (0, 1/11, 1/3), ×6, 14 cm⁻¹, 2.0 km/s, 10.0 ps, 1.5%; branch 3 at q = (1/11, 0, 1/3), ×6, 14 cm⁻¹, 2.0 km/s, 9.9 ps, 1.5%; branch 3 at q = (1/11, 1/11, 0), ×6, 19 cm⁻¹, 2.1 km/s, 10 ps, 1.5%; branch 1 at q = (1/11, 0, 1/3), ×6, 8 cm⁻¹, 1.3 km/s, 20 ps, 1.3%; branch 2 at q = (0, 1/11, 1/3), ×6, 10 cm⁻¹, 1.4 km/s, 18 ps, 1.3%. The modes nearest Γ also stand for the longer waves that the mesh misses, so their shares, and those of the lowest frequencies, depend on the mesh. The four-phonon rates are sampled at random, so the lifetime and share of a mode that is scattered mostly that way can be far off.", "It would be 35% higher without four-phonon scattering, the same with one isotope of each element, and 2% lower by relaxation times, which treat every collision as resisting the flow. Tunnelling between modes gives 25% of it, or 0.10 W/(m K), which is left out of the shares of the heat above. Our own correction for the longest sound waves, which phono3py's mesh samples poorly, gives 7% of the conductivity. In grains of 100 nm, whose walls scatter every phonon, it is 0.36 W/(m K), or 92% as much. That includes 0.10 W/(m K) of tunnelling, which was calculated again with the walls' scattering added to the modes' widths. Of the heat in those grains, tunnelling aside, half is carried below 25 cm⁻¹ and nine tenths below 67, and the lowest three branches carry 74%. Tunnelling isn't calculated again for the mean values without four-phonon scattering and with one isotope of each element, but is held at 0.10 W/(m K).", "By the fitted force constants, the lowest optical mode at Γ is 38 cm⁻¹, with 100% of its kinetic energy on I; and the lowest mode of the waves that double the cell, at q = (0, 0, 3/2), is 18 cm⁻¹, moving the atoms mostly perpendicular to c, with 80% of its kinetic energy on I and 20% on Y. Under 40 cm⁻¹ the fit can be off by tens of cm⁻¹, and can hide a weak instability. A mode can be low because its atoms are heavy, so these shares needn't show which atom is held most loosely.", "At 600 K its phonons are strongly damped. Heat then also shifts their frequencies, which is left out, and can change the value by a third or more.", "A separate calculation of its harmonic spectrum, by frozen waves, found no imaginary mode at its own wavevectors."]}, "run_times": {"this_property": ["Drawing of randomly displaced supercells: 1 s on 4 vCPUs (AMD EPYC).", "r²SCAN+rVV10 single point, 120 runs: from 12 s (32 atoms, 2 k-points) to 26 s (40 atoms, 2 k-points) on 4 vCPUs (AMD EPYC), summing to 37 min.", "r²SCAN+rVV10 single point, 54 runs: from 7 s (32 atoms, 4 k-points) to 20 s (40 atoms, 2×2×2 k-mesh) on 16 vCPUs (AMD EPYC), summing to 9.1 min.", "r²SCAN DFPT permittivity and Born charges with their ground state (8 atoms, 3×3×3 k-mesh, further k-points of its own for the field's response): 13 s on 16 vCPUs (AMD EPYC).", "phono3py and FourPhonon, phonon Boltzmann transport with three-phonon scattering and randomly sampled four-phonon processes, after a fit of force constants to given forces (8 atoms, 1,089 three-phonon q-points): 3.5 min on 16 vCPUs (AMD EPYC).", "Together these used 5.9 vCPU-hours."]}}